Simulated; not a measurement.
{"formula": "SrZn6Ga2", "space_group": "P4/mmm", "property": "Bader charges", "method": {"name": "r²SCAN, with Bader's analysis of the density", "program": "our DFT code", "known_error": "In our tests on over 100 crystals, our DFT code's and VASP's mean charges of an element differed by 0.01 e in the median, and by about 0.3 e at most, in perchlorates, where our DFT code's match a calculation with all the electrons."}, "notes": ["Sites are numbered by element in the order of the structure's list, and are given only where an element's atoms differ by 0.05 e or more.", "A Bader charge is not an oxidation state: in a salt it's usually smaller, and in an alloy it also counts how the atoms share the space.", "Our own script averages the atoms' charges, and gives any maximum of the density on a bond between two like atoms of a non-metal or metalloid to those atoms.", "Electrons between the atoms, as in an electride, count as an atom's unless the density has a maximum there."], "structure": {"cell": {"a": 4.224, "c": 8.78}, "sites": [["Sr", "1a", 0, 0, 0], ["Zn", "1b", 0, 0, 0.5], ["Zn", "1d", 0.5, 0.5, 0.5], ["Zn", "4i", 0, 0.5, 0.3091], ["Ga", "2h", 0.5, 0.5, 0.1486]], "relaxed_in": "r²SCAN", "starting_structure": "a calculated one from the Alexandria database"}, "values": {"mean_charges_e": {"Sr": 1.34, "Zn": -0.06, "Ga": -0.48}, "charges_of_unlike_sites_e": {"Zn1": -0.12, "Zn2": 0.06, "Zn3": -0.08}, "mean_basin_volumes_Å3": {"Sr": 18.6, "Zn": 16.0, "Ga": 21.0}}, "ground_state": {"method": "r²SCAN", "program": "our DFT code", "energy_above_hull_meV_per_atom": 94, "magnetic_order": "none"}, "run_times": {"this_property": ["Our DFT code, r²SCAN single point with Bader charges (9 atoms, 512 k-points): 34 s on 4 vCPUs (Intel Xeon)."]}}